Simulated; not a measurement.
{"property": "core-level binding energies and their shifts (XPS)", "surface": "bare monoclinic HfO₂(-111)", "species": "Si2Cl6 (hexachlorodisilane), adsorbed whole. 1 of its Si is bonded to 1 O of the surface; 3 of its Cl are each bonded to 1 Hf of the surface.", "structure_from": "r²SCAN+rVV10 in our DFT code relaxed it, after a search with a learned potential. It's the lowest structure found in which the adsorbate stays whole, but the search also met a lower product of a reaction. In that functional it lies at -2.48 eV from the clean slab and the free adsorbate.", "series": ["Core levels after adsorption of Si2Cl6 on bare oxides, changing the oxide", "Core levels after adsorption of Si2Cl6 on monoclinic HfO₂(-111), changing how the surface is ended"], "slab": "The slab was cut from the bulk crystal, with 3 trilayers, of which the lowest is held. Its back is bare and relaxed. Here its cell has 72 O, 36 Hf, 2 Si and 6 Cl in all, on 1.31 nm², which makes 0.76 of the added species per nm².", "definition": "A binding energy is the energy that takes one electron out of that atom's core shell, with the other electrons relaxed and the nuclei held, as in the main line of an X-ray photoelectron spectrum (XPS). It counts from the clean face's vacuum level, with the substrate's own lines held where they are on the clean face, as spectra are aligned in practice. A measured spectrum counts from the sample's Fermi level, and so lies several eV lower, so it's the distances between the lines here, the substrate's included, that compare with one. A shift is this line less the other, so that a positive one is a higher binding energy. Its initial-state part is the change in the depth of the shell's Kohn–Sham level without a hole, and its final-state part is the rest, which is negative where the hole is better screened. Satellites, multiplets and vibrations are left out.", "method": "Plane-wave PAW DFT in VASP 6.6.1, in r²SCAN, HSE06 and PBEsol, all on that one structure, with a cutoff of 450 eV, real-space projectors, Gaussian smearing of 0.05 eV, the Γ point, and the Coulomb kernel cut off across the vacuum. The PAW files are O, Hf_sv_GW, Si_GW and Cl_GW. Each energy is the difference of two self-consistent total energies, with and without the hole (ΔSCF). The hole is spherical and has no spin, and the rest of the core is frozen. The runs have no spin. The electron leaves the slab. Our own classical correction turns the thin slab, with a hole in every cell, into a thick solid with one hole. It treats the hole as a charge in a layered dielectric (after Komsa and Pasquarello, Phys. Rev. Lett. 110, 095505, 2013), whose permittivity is the slab's own answer to a field in r²SCAN. With a hole the bands' fillings are held, with few or no empty bands, so VASP's warnings of too few bands and of their order are expected. The energy is minimised until a step gains under 3 meV, or for at most 16 steps (twice, if those still gain over 30), in PBEsol from the ground state's orbitals, and then in each other functional from the last one's. That aims at the state which grows out of the ground state, though where the hole pulls an empty level down, electrons can drift into it. Charges are Bader's, from critic2, and count the hole's own. They're only a rough guide to a shift, since a hole makes its atom's basin swell, and the border between two atoms of one element moves easily. So a species' gain of Bader electrons overstates what the hole draws from the slab, most of all where its atom is bonded to the surface. A bond here is a distance within about 0.4 Å of the sum of two covalent radii.", "scale": "The calculation gives only differences, so each functional is made to match one measured line of each element, which no shift depends on: Si 2p3/2 at 107.1 eV in SiH4 gas (our estimate from the 107.3 eV that Ozaki et al., 2016 give for Si 2p, which we take for the doublet's centre); Cl 2p3/2 at 207.39 eV in HCl gas (as given by Beach, 1985); Hf 4f7/2 at 14.2 eV from the Fermi level in hafnium (as given by the X-Ray Data Booklet), with HSE06 made to match r²SCAN on HfCl4 gas instead; O 1s at 539.9 eV in H2O gas (as given by Ozaki et al., 2016). ", "known_errors": "Our lab check was on OH, water and small molecules on oxides, half of them on TiO₂. r²SCAN missed 14 measured shifts between two lines of one element in one sample by 0.30 eV on average, or 11% of their mean size (HSE06 by 0.31 eV and PBEsol by 0.29 eV), and by 1.1 at most, and had the right sign in 14 of the 14 of 0.2 eV or more. It missed 4 distances between lines of unlike elements by 0.34 eV on average, or 0.16% (HSE06 by 0.26 eV and PBEsol by 0.53 eV), and by 0.5 at most. That met our own marks. It had no case like this one, with such a species on this sort of substrate, so these values' errors may be larger. A transition metal's own line in a compound is less sure: r²SCAN missed 6 measured shifts of Ti, Cr, Fe and Co between gases by 0.45 eV on average, or 18% (HSE06 by 0.30 eV). The scale of Hf is set in a metallic crystal, and carries over to other materials less well. On such scales r²SCAN's binding energies of gases were off from measurements by -0.1 to +0.1 eV for Sn, -1.2 to -0.3 eV for Ti, -1.1 to -0.3 eV for Cr, +0.3 to +0.4 eV for Fe and +0.2 to +0.9 eV for Co (at most 0.3%), and no other element was tested. A distance between such a line and another element's has that error too, and shifts between like compounds should be surer. On the molecules by which we chose the PAW files, r²SCAN's shifts differed on average from those of all-electron PySCF, whose whole core relaxes, by 0.18 eV for Si (7%; 6 molecules; 0.11 eV in the final-state part alone), 0.09 eV for Cl (3%; 7 molecules; 0.03 eV in the final-state part alone), 0.04 eV for Hf (2%; 3 molecules; 0.25 eV in the final-state part alone) and 0.03 eV for O (2%; 8 molecules; 0.05 eV in the final-state part alone). In tests on a few insulators and semiconductors, a line moved by 0.03 eV on average and 0.16 at most with the holes twice as far apart, at the same coverage (21 holes, in PBEsol); by 0.03 eV on average and 0.10 at most with a thicker slab (9 holes, in PBEsol); by 0.01 eV on average and 0.08 at most with a finer k-mesh (15 holes, in PBEsol); by 0.03 eV on average and 0.13 at most with a cutoff of 600 eV and exact projectors (9 holes, in r²SCAN). Between our thin slabs of one compound, the distance of the substrate's own lines from each other varies by up to about 0.4 eV (0.7 in SrTiO₃). No shift of a surface species from a free molecule was checked against measurements, and such a one also has the error of the face's vacuum level. The lines are for this coverage, and include the field of the species in the other cells. In three PBEsol tests outside metals, a quarter of the coverage moved a line by 0.14 to 0.37 eV, or 14 to 27% of the species' change to the vacuum level. A line also depends on its structure: bonds 0.02 Å shorter moved one molecule's Hf 4f by 0.22 eV.", "substrate": {"about": "Its own lines are of a hole on one atom near the clean slab's middle, which is only 4 Å under its outermost atoms, moved by their initial-state shifts to the mean of that element's atoms there.", "binding_energy_eV": {"Hf 4f7/2": {"r²SCAN": 21.57, "HSE06": 21.54, "PBEsol": 21.24}, "O 1s": {"r²SCAN": 535.48, "HSE06": 535.48, "PBEsol": 535.65}}, "standard_deviation_of_those_atoms'_levels_in_r²SCAN_eV": {"Hf": 0.1, "O": 0.33}, "electronic_permittivity_in_the_slab's_middle_in_r²SCAN": 4.5, "change_of_the_vacuum_level_from_the_clean_face's_in_r²SCAN_eV": 0.56}, "lines": [{"line": "Si 2p3/2", "atom": "Si1", "which_is": "Si in Si2Cl6, bonded to 3 Cl and Si, and to O of the surface", "atoms_like_it_with_itself": 1, "bond_lengths_ang": {"Cl": [2.04, 2.26, 2.37], "Si": [2.38], "surface O": [1.64]}, "height_over_the_clean_face's_outermost_heavy_atom_ang": 1.6, "binding_energy_eV": {"r²SCAN": 107.51, "HSE06": 107.66, "PBEsol": 107.35}, "shifts": [{"from": "free Si2Cl6's Si bonded to 3 Cl and Si", "eV": {"r²SCAN": -1.67, "HSE06": -1.64, "PBEsol": -1.7}, "initial-state_part_in_r²SCAN_eV": -0.5, "final-state_part_in_r²SCAN_eV": -1.17}], "in_r²SCAN": {"bader_charge_without_and_with_the_hole_e": [2.42, 1.61], "species'_gain_of_bader_electrons_with_the_hole": 0.31, "correction_for_the_hole's_images_already_included_eV": 2.67}}, {"line": "Cl 2p3/2", "atom": "Cl2", "which_is": "Cl in Si2Cl6, bonded to Si, and to Hf of the surface", "atoms_like_it_with_itself": 2, "bond_lengths_ang": {"Si": [2.37], "surface Hf": [2.7]}, "height_over_the_clean_face's_outermost_heavy_atom_ang": 1.7, "binding_energy_eV": {"r²SCAN": 203.68, "HSE06": 203.67, "PBEsol": 203.73}, "shifts": [{"from": "free Si2Cl6's Cl bonded to Si", "eV": {"r²SCAN": -2.78, "HSE06": -2.79, "PBEsol": -2.69}, "initial-state_part_in_r²SCAN_eV": -1.24, "final-state_part_in_r²SCAN_eV": -1.54}], "in_r²SCAN": {"bader_charge_without_and_with_the_hole_e": [-0.7, -0.01], "species'_gain_of_bader_electrons_with_the_hole": 0.18, "range_of_the_like_atoms'_initial-state_shifts_from_this_one_eV": [0.0, 0.46], "correction_for_the_hole's_images_already_included_eV": 2.64}}, {"line": "Cl 2p3/2", "atom": "Cl3", "which_is": "Cl in Si2Cl6, bonded to Si, and to Hf of the surface", "atoms_like_it_with_itself": 1, "bond_lengths_ang": {"Si": [2.15], "surface Hf": [2.83]}, "height_over_the_clean_face's_outermost_heavy_atom_ang": 1.3, "binding_energy_eV": {"r²SCAN": 205.11, "HSE06": 205.11, "PBEsol": 205.04}, "shifts": [{"from": "free Si2Cl6's Cl bonded to Si", "eV": {"r²SCAN": -1.35, "HSE06": -1.35, "PBEsol": -1.38}, "initial-state_part_in_r²SCAN_eV": 0.05, "final-state_part_in_r²SCAN_eV": -1.4}], "in_r²SCAN": {"bader_charge_without_and_with_the_hole_e": [-0.73, -0.04], "species'_gain_of_bader_electrons_with_the_hole": 0.15, "correction_for_the_hole's_images_already_included_eV": 2.64}}, {"line": "Si 2p3/2", "atom": "Si4", "which_is": "Si in Si2Cl6, bonded to 3 Cl and Si", "atoms_like_it_with_itself": 1, "bond_lengths_ang": {"Cl": [2.04, 2.04, 2.15], "Si": [2.38]}, "height_over_the_clean_face's_outermost_heavy_atom_ang": 2.2, "binding_energy_eV": {"r²SCAN": 107.61, "HSE06": 107.75, "PBEsol": 107.47}, "shifts": [{"from": "free Si2Cl6's Si bonded to 3 Cl and Si", "eV": {"r²SCAN": -1.57, "HSE06": -1.54, "PBEsol": -1.58}, "initial-state_part_in_r²SCAN_eV": -0.38, "final-state_part_in_r²SCAN_eV": -1.19}], "in_r²SCAN": {"bader_charge_without_and_with_the_hole_e": [1.98, 1.32], "species'_gain_of_bader_electrons_with_the_hole": 0.18, "correction_for_the_hole's_images_already_included_eV": 2.73}}, {"line": "Cl 2p3/2", "atom": "Cl5", "which_is": "Cl in Si2Cl6, bonded to Si", "atoms_like_it_with_itself": 3, "bond_lengths_ang": {"Si": [2.04]}, "height_over_the_clean_face's_outermost_heavy_atom_ang": 4.2, "binding_energy_eV": {"r²SCAN": 204.77, "HSE06": 204.77, "PBEsol": 204.73}, "shifts": [{"from": "free Si2Cl6's Cl bonded to Si", "eV": {"r²SCAN": -1.69, "HSE06": -1.7, "PBEsol": -1.69}, "initial-state_part_in_r²SCAN_eV": -0.68, "final-state_part_in_r²SCAN_eV": -1.01}], "in_r²SCAN": {"bader_charge_without_and_with_the_hole_e": [-0.72, 0.03], "species'_gain_of_bader_electrons_with_the_hole": 0.16, "range_of_the_like_atoms'_initial-state_shifts_from_this_one_eV": [-0.16, 0.09], "correction_for_the_hole's_images_already_included_eV": 2.9}}, {"line": "Hf 4f7/2", "atom": "Hf6", "which_is": "surface Hf bonded to 6 O, and to Cl of the species", "atoms_like_it_with_itself": 3, "bond_lengths_ang": {"O": [2.02, 2.06, 2.13, 2.17, 2.24, 2.26], "species Cl": [2.7]}, "height_over_the_clean_face's_outermost_heavy_atom_ang": -0.9, "binding_energy_eV": {"r²SCAN": 21.76, "HSE06": 21.75, "PBEsol": 21.41}, "shifts": [{"from": "the substrate's own line", "eV": {"r²SCAN": 0.2, "HSE06": 0.21, "PBEsol": 0.17}, "initial-state_part_in_r²SCAN_eV": 0.19, "final-state_part_in_r²SCAN_eV": 0.01}], "in_r²SCAN": {"bader_charge_without_and_with_the_hole_e": [2.63, 2.75], "range_of_the_like_atoms'_initial-state_shifts_from_this_one_eV": [-0.06, 0.01], "correction_for_the_hole's_images_already_included_eV": 2.38}}, {"line": "O 1s", "atom": "O7", "which_is": "surface O bonded to 2 Hf, and to Si of the species", "atoms_like_it_with_itself": 1, "bond_lengths_ang": {"Hf": [2.16, 2.24], "species Si": [1.64]}, "height_over_the_clean_face's_outermost_heavy_atom_ang": 0.1, "binding_energy_eV": {"r²SCAN": 536.26, "HSE06": 536.25, "PBEsol": 536.33}, "shifts": [{"from": "the substrate's own line", "eV": {"r²SCAN": 0.78, "HSE06": 0.77, "PBEsol": 0.68}, "initial-state_part_in_r²SCAN_eV": 0.26, "final-state_part_in_r²SCAN_eV": 0.52}], "in_r²SCAN": {"bader_charge_without_and_with_the_hole_e": [-1.49, -0.89], "correction_for_the_hole's_images_already_included_eV": 2.5}}], "agreement_of_the_functionals": {"shifts_whose_sign_they_agree_on": 7, "shifts_whose_sign_they_disagree_on": 0, "their_mean_span": "0.05 eV, or 4% of the shifts' mean size"}, "clean_face's_top_atoms'_binding_energies_in_r²SCAN_eV": ["O bonded to 2 Hf, 0.0 Å deep: 534.35", "Hf bonded to 6 O, 1.4 Å deep: 21.67", "O bonded to 3 Hf, 0.5 Å deep: 535.17", "Hf bonded to 7 O, 1.4 Å deep: 21.33", "O bonded to 4 Hf, 2.2 Å deep: 535.37", "O bonded to 3 Hf, 1.0 Å deep: 535.04", "O bonded to 3 Hf, 2.5 Å deep: 535.28"], "structure": {"about": "In Å, with z along the outward normal. The atoms with lines are numbered, and the rest of the species and the slab's nearest atoms follow.", "cell_ang": [[11.87, 0.0, 0.0], [-4.945, 11.033, 0.0], [0.0, 0.0, 23.0]], "atoms": ["Si1 0.00 0.00 0.00", "Cl2 -0.68 2.26 0.16", "Cl3 -3.75 1.05 -0.25", "Si4 -2.27 -0.21 0.67", "Cl5 -2.39 0.32 2.64", "Hf6 -0.91 1.70 -2.48", "O7 0.63 0.43 -1.46", "Cl 1.34 0.10 1.54", "Cl 0.13 -2.24 -0.27", "Cl -3.16 -2.04 0.47", "O 0.14 0.89 -4.00", "O 0.47 3.24 -2.54", "O -2.66 1.68 -3.68", "Hf 1.84 -0.18 -3.14", "O -1.98 3.55 -2.14", "O -1.92 -0.30 -2.16", "O 0.56 -1.75 -3.09", "Hf -3.90 0.13 -2.92", "Hf -1.42 -2.34 -2.69", "O -0.19 -4.10 -2.58", "O -5.07 1.93 -2.89", "O 3.60 -0.21 -2.03", "O -2.62 -3.93 -2.04", "O 2.78 1.78 -3.52", "O -5.57 -2.97 -1.57", "O -5.83 -0.39 -2.49", "Hf -0.77 5.07 -2.76", "Hf 1.69 -3.55 -3.05", "Hf -3.87 3.60 -3.04"]}, "run_times": ["the ground state of a slab in VASP, in PBEsol and then r²SCAN and then HSE06, with its answer to a field (116 atoms): 4,432 s on 16 vCPUs (AMD EPYC).", "a core hole of a slab in VASP, in PBEsol and then r²SCAN and then HSE06, 7 runs (116 atoms): 1,670 to 2,775 s each on 16 vCPUs (AMD EPYC, Intel Xeon)."]}